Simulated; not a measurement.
{"formula": "Sr4SeS3", "space_group": "C2/m", "property": "point defect", "of": {"defect": "F on S's site", "site": ["S", "4i", 0.2514, 0, 0.7491]}, "method": {"name": "r²SCAN+rVV10 supercell at one k-point, searched from several starting structures in PBEsol, corrected for its size, and set against HSE06's band edges", "program": "VASP 6.6.1, with our DFT code for the band edges and the permittivity, and pydefect 0.10.1 for the correction"}, "notes": ["The remaining notes are on the crystal's structure and ground state.", "The gap in r²SCAN+rVV10 is typically 20 to 30% too narrow, by our tests."], "caution": "Some of these results are doubtful; see the notes after them.", "values": {"host_band_gap_eV": 3.27, "stable_charges": [1, 0], "transition_levels": [{"charges": "+1/0", "above_valence_band_eV": 3.14, "below_conduction_band_eV": 0.14}], "formation_energy_with_fermi_level_at_valence_band_top_eV": {"+1": -1.97, "0": 1.17, "-1": 4.8}, "formation_energy_with_fermi_level_in_mid_gap_eV": -0.33, "growth_for_these_energies": {"favours_the_defect": "most", "chemical_potentials_from_elements_at_0_K_eV": {"F": -6.42, "S": -4.98}, "in_equilibrium_with": ["the phases into which the crystal would decompose, in its place", "elemental Sr", "solid SrS from the Materials Project", "solid SrF₂ from the Materials Project"]}, "unpaired_electrons": {"+1": 0, "0": 1}}, "structure": {"cell": {"a": 14.241, "b": 4.293, "c": 7.44, "beta": 100.04}, "sites": [["Sr", "4i", 0.1255, 0, 0.3804], ["Sr", "4i", 0.3714, 0, 0.129], ["Se", "2a", 0, 0, 0], ["S", "2d", 0, 0.5, 0.5], ["S", "4i", 0.2514, 0, 0.7491]], "relaxed_in": "r²SCAN+rVV10", "starting_structure": "a calculated one from the Materials Project"}, "ground_state": {"method": "r²SCAN+rVV10", "program": "our DFT code", "energy_above_hull_meV_per_atom": 5, "magnetic_order": "none"}, "notes_on_the_results": {"notes": ["Charges from +1 to −1 were calculated, in a supercell of 48 atoms whose images lie 11.4 Å apart. There, at one mean-value k-point, away from Γ, VASP relaxed twelve defect structures with PBEsol, and then, with r²SCAN+rVV10, the best at each charge that the defect held. A relaxation stops, often at its first step in the second functional, once it is predicted to gain under 4 meV more in the first or 8 meV in the second, and that gain is counted. One that runs out of steps may have up to 50 meV left. The size correction (after Kumagai and Oba) uses a static permittivity of 10.3. Of two sites it is on the one that is lowest at a charge of +1, by 0.12 eV in PBEsol. Its other charges were started only there, and on another site its levels may differ.", "Aligned by the mean electrostatic potential, HSE06's valence-band top lies 0.37 eV below r²SCAN+rVV10's, and its conduction-band bottom 0.21 eV above r²SCAN+rVV10's, whose gap is 2.70 eV with the supercell's settings. Unless it is said below, a deep level stays put while those edges move, so its depth changes by that edge's shift.", "No negative state was found to be stable in the gap (though the crossing (0/−1) lies only 0.35 eV inside the conduction band).", "At a charge of +1, it has 3 Sr at 2.57 to 2.64 Å, where S had 6 Sr at 3.00 to 3.04 Å (of which 3 Sr are now 3.56 to 3.63 Å away), and lies 0.7 Å off the site. At a charge of 0, with one unpaired electron and 67% of the atoms' spin on three Sr and one F, it has 3 Sr at 2.43 Å, where S had 6 Sr at 3.00 to 3.04 Å (of which 3 Sr are now 3.95 to 4.06 Å away), and lies 1.3 Å off the site.", "At a charge of −1 it or the atoms near it can rearrange, but the best such structure that was found misses being stable by 0.35 eV where it comes nearest: it has 4 Sr at 2.41 to 2.61 Å, where S had 6 Sr at 3.00 to 3.04 Å (of which 3 Sr are now 4.76 to 4.85 Å away), and lies 2.4 Å off the site.", "These energies put the crystal 5 meV per atom above its competing phases of other formulas, which is within the functional's error, so it is taken as level with them, which narrows the chemical potentials' range or fixes them.", "At a charge of −1 the extra electrons spread widely from each of the search's usual starting structures that settled in PBEsol, whose conduction band lies too low. So four distorted starting structures were relaxed again at a k-point where that band lies 0.33 eV higher. The lowest structure that kept those electrons localised was relaxed in r²SCAN+rVV10 at the usual k-point, and kept them there too.", "F₂ is taken as no richer than at 1000 K and 1 bar, and all else is at 0 K. With the Fermi level less than 1.97 eV above the valence-band top its energy is below zero, so it would form until it had pushed the Fermi level back.", "Only the nearest neighbours are listed, so longer bonds may be left out. HSE06 often makes so wide a gap too narrow, by a few tenths of an eV or, in the widest, by over 2 eV, so levels may lie further from one edge or both than is given, and one just inside the true gap may be missed. The edges' error also passes into the formation energies of charged states, and of those with a shallow or localised carrier."], "on_the_method": {"known_error": "Twenty donors' levels were 0.15 eV from measured ones on average, but the seven deeper than 0.1 eV were 0.4 off and the worst 1.4; formation energies were 0.5 eV off for Schottky and Frenkel pairs, nearly all in halides, and a like calculation of neutral oxygen vacancies was 0.8 eV off."}}, "run_times": {"this_property": ["Our DFT code, r²SCAN single point, 2 runs (8 atoms): 8 s (48 k-points) and 12 s (200 k-points) on 4 vCPUs (AMD EPYC).", "Our DFT code, r²SCAN single point with band energies, 3 runs (8 atoms, 48 k-points): from 8 s (bands at 15 k-points) to 19 s (bands at 97 k-points) on 4 vCPUs (AMD EPYC), summing to 37 s.", "Our DFT code, HSE06 single point (8 atoms, 48 k-points): 23 s on 16 vCPUs (AMD EPYC).", "Our DFT code, r²SCAN single point with band energies (8 atoms, 80 k-points, bands at 4 k-points): 8 s on 4 vCPUs (AMD EPYC 9R45).", "Our DFT code, r²SCAN DFPT Γ-point phonons, permittivity and Born charges with their ground state (8 atoms, 48 k-points, further k-points of its own for the field's response): 2.2 min on 4 vCPUs (Intel Xeon Platinum 8488C).", "pydefect, finite-size charge corrections, 12 runs: 1 to 2 s each on 4 vCPUs (AMD EPYC), summing to 23 s.", "Its runs, timed or not, include those on the perfect crystal, and any on an element, but not those behind its hull of competing phases."]}}